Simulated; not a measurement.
{"formula": "Li2EuGeSe2S2", "space_group": "C2", "property": "refractive index and optical absorption", "method": {"name": "r²SCAN by independent particles, moved to HSE06's gap, without excitons, local fields, phonons or spin–orbit coupling", "program": "dft", "known_error": "We have no test on magnets, and in our tests on 54 other crystals with direct gaps over 1.2 eV, it missed the refractive index measured below the gap by 3% on average."}, "notes": ["The onsets share the error of HSE06's gap. In our tests on three rock-salt chalcogenides of divalent europium, HSE06's gap was 1 to 1.5 eV narrower than the measured one, and we have no test on its other compounds.", "The remaining notes are on the crystal's structure and ground state.", "r²SCAN can make the volume of a compound of divalent Eu 5% too small.", "r²SCAN puts europium's filled 4f states too high, so the real gap may be much wider than r²SCAN's.", "r²SCAN can choose the wrong magnetic order, or give one to a crystal that really has none."], "caution": "Some of these results are doubtful; see the notes after them.", "structure": {"cell": {"a": 10.272, "b": 6.707, "c": 6.708, "beta": 129.86}, "sites": [["Li", "4c", 0.2496, 0, 0.2658], ["Eu", "2a", 0, 0.4934, 0], ["Ge", "2b", 0, 0.0146, 0.5], ["Se", "4c", 0.1652, 0.8045, 0.8659], ["S", "4c", 0.164, 0.2023, 0.4675]], "relaxed_in": "r²SCAN", "starting_structure": "a calculated one from the Open Quantum Materials Database"}, "values": {"refractive_index_at_long_wavelengths": 2.25, "electronic_permittivity": 5.08, "refractive_index_at_589_nm": 2.5, "refractive_index_at_589_nm_by_polarisation": {"at 20° from a": 2.47, "along b": 2.52, "at 20° from c": 2.52}, "birefringence_at_long_wavelengths": 0.044, "birefringence_at_589_nm": 0.052, "abbe_number": null, "onset_of_direct_absorption_at_1_per_μm_eV": 2.06, "onset_above_band_gap_eV": 0.06, "onset_of_direct_absorption_at_10_per_μm_eV": 2.84, "direct_absorption_at_589_nm_per_μm": 2.4, "efficiency_of_an_ideal_solar_cell_0.5_μm_thick_by_direct_absorption_percent": 20.0}, "ground_state": {"method": "r²SCAN", "program": "dft", "energy_above_hull_meV_per_atom": 5, "magnetic_order": "antiferromagnetic"}, "notes_on_the_results": {"notes": ["Every transition is moved up by 1.71 eV, which makes the least direct gap 2.04 eV, as in HSE06. The band gap in HSE06 is 2.00 eV, and without phonons nothing is absorbed between the two.", "The transition across r²SCAN's least direct gap is weak: its Kane energy 2|p|²/m is 0.06 eV, as a mean over polarisations. That is summed over the 5 transitions within about 0.03 eV of the lowest. No transition at that point up to 3.0 eV higher has a mean Kane energy of 1 eV.", "The polarisations' onsets lie close together: their spread, from where one reaches 1 per μm to where all do, is 0.01 eV.", "Up to 9 eV, the mean ε₂, smoothed by 0.1 eV, has peaks of 2.2 at 2.9 eV, 0.87 at 3.8 eV, 0.81 at 4.4 eV and 11 at 7.8 eV.", "Light of 589 nm lies above the direct gap, so the index there is the real part of a complex one, which we haven't tested and which can change fast with the wavelength. The mean index rises by 0.0268 from 656 to 486 nm, for an Abbe number of 56.1, which doesn't count, since the crystal absorbs at or near those wavelengths.", "Sunlight (AM1.5G) offers 14.6 mA/cm² above the band gap of 2.00 eV, of which a film 500 nm thick on a mirror, with no reflection at its front, absorbs 12.8. With only the radiative loss of a perfect absorber with that gap, a film's efficiency would be 20.0%. That is as uncertain as the absorption near the edge.", "The shift exceeds the gap that it corrects, so the strength of the absorption near the edge is uncertain. Where that absorption is strong, the index is uncertain too, even at long wavelengths. In a magnet one shift for all transitions is crude, and those within an ion's own shell, which colour many such crystals, are missing. r²SCAN misplaces the f levels of Eu, so the transitions from or to them are unreliable."]}, "run_times": {"this_property": ["HSE06 single point with band energies (16 atoms, 18 k-points, bands at 5 k-points, spin-polarised): 1.7 min on 16 vCPUs (Intel Xeon).", "r²SCAN single point with independent-particle optics (16 atoms, 108 k-points, 172 bands, k·p interpolation between the k-points, spin-polarised): 96 s on 16 vCPUs (Intel Xeon).", "r²SCAN single point with independent-particle optics (16 atoms, 108 k-points, 1 k-point for the optics, 44 empty bands, spin-polarised): 80 s on 16 vCPUs (Intel Xeon).", "Together these used 74 vCPU-minutes."]}}